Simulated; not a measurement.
{"material": "Bi(0001) on LiNbO₃(11−20) (lithium niobate structure)", "family": "metal films on oxides and halides", "design": {"metal": "Bi(0001)", "substrate": "LiNbO3(11-20)"}, "interface": "Bi(0001) on LiNbO₃(11−20) (lithium niobate structure)", "metal_structure": "α-arsenic", "model": "A clean film on a clean face, at 0 K. It is strained to a common cell with at least six of its atoms to a layer, and never to a smaller one or a multiple of that, even where the two lattices match, so it usually meets the face at many different sites. The work of adhesion is the work to part them, or twice the metal's surface energy if that is less. The contact angle follows from it by the Young–Dupré equation.", "method": "r²SCAN+rVV10 with PAW at 450 eV, in the DFT code. The learned potential PET-MAD searched for the face's reconstruction and the film's placing, and DFT relaxed the lowest that it found, with the ceramic's lower half held and the film's outer layers rigid. There is no dipole correction. Each material's crystal and surface energy, and an insulator's band edges, were calculated once beforehand, and aren't among this design's timed runs.", "check_against_measurements": {"summary": "The work of adhesion was compared with published wetting, mostly read at second hand (Harding 1970, Ogino 1973, Li 1992, Gladkikh 2015, and others). Nearly all is of liquid drops, whose works were divided by 0.78, the median ratio of the liquids' measured tensions to the calculated surface energies. On 46 pairs, changes were 0.73 J/m² off, against 0.84 for predicting none, but changes of substrate alone were no better than predicting none, and Fe, Co and Ni on silica came out about 1 J/m² too low. So the least change is supported only for a change of metal. A single contact angle, fitted to all pairs, does better, at 0.60. Pairs that reacted in the laboratory were left out, though some are allowed here, such as Ti on MgO. The angle was not scored, and the height and the barrier are unchecked. Three pairs that were found later, on Y₂O₃ and BaTiO₃, were missed by 0.4 to 0.6 J/m², and leave those figures nearly as they are. Only 16 of the listed crystals were compared, so the rest are unchecked, as are films of Sb, Bi and compounds.", "properties": {"work of adhesion": {"bar": "missed, with an error in a change of 0.73 J/m² where at most 0.45 was allowed, and 73% of signs right where 80% were needed", "least_change_taken_as_resolved": "0.8 J/m²"}}, "failed": {"a work of adhesion's change between two substrates": "an error in a change of 0.68 J/m², against a bar of 0.45 and 0.60 for predicting no change"}}, "warnings": ["To fit the cell, the film is strained by over 7% in one direction, far more than a thick film would hold. The work to part is that strained film's, while the metal's surface energy, which sets the contact angle and caps the work of adhesion, is the unstrained one.", "There is no Hubbard U, and no spin unless the metal is a magnet, so electrons that pass to the oxide's cations are poorly described.", "There is no spin–orbit coupling, which weakens the bonds of metallic bismuth, and lowers the conduction edge of a compound of lead or bismuth."], "work_of_adhesion_J_per_m2": 0.33, "work_to_part_J_per_m2": 0.33, "work_to_part_before_sides_relax_J_per_m2": 0.36, "work_to_part_by_PET_MAD_J_per_m2": 0.14, "given_back_as_sides_relax_J_per_m2": {"film": 0.02, "ceramic": 0.02}, "contact_angle_degrees": 87, "metal_surface_energy_J_per_m2": 0.31, "ceramic_surface_energy_mean_of_both_faces_J_per_m2": 1.41, "first_layer_above_highest_ceramic_atom_angstrom": 2.45, "first_layer_to_nearest_ceramic_atom": {"Bi–O": {"least_angstrom": 2.96, "mean_angstrom": 3.14, "film_atoms": 7, "film_atoms_near_the_least": 7, "near_means_within_angstrom": 0.35}, "Bi–Li": {"least_angstrom": 3.36, "mean_angstrom": 3.69, "film_atoms": 7, "film_atoms_near_the_least": 5, "near_means_within_angstrom": 0.35}, "Bi–Nb": {"least_angstrom": 3.42, "mean_angstrom": 3.97, "film_atoms": 7, "film_atoms_near_the_least": 2, "near_means_within_angstrom": 0.35}}, "in_the_top_angstrom_of_a_cell_of_the_bare_face": "3 O, 2 Li and 2 Nb", "area_angstrom2": 122.6, "film_principal_strains": [0.0777, -0.0814], "angle_as_laid_between_film_shortest_in_plane_bond_and_face_shortest_repeat_degrees": 13.1, "k_mesh": [4, 2, 1], "electron_barrier_with_HSE06_edges_eV": 1.13, "ceramic_HSE06_gap_on_its_mesh_eV": 5.07, "barrier_range_over_the_middle_atoms_eV": 0.49, "barrier_definition": "The bulk's HSE06 conduction edge, lined up on the electrostatic potential at the slab's middle atoms, less the slab's r²SCAN+rVV10 Fermi level. The range is the span of those atoms' line-ups. That span is between single sites of a thin, relaxed slab, and isn't the mean's error. In 173 test designs the innermost atoms alone moved the mean by at most about 0.25 eV.", "bulk_HSE06_and_r2SCAN_edges_seconds_on_16_CPUs": 8, "crystals": ["LiNbO₃ is indexed in R3c, with a = 5.114 Å, c = 13.845 Å, as DFT relaxed it. It started from the Crystallography Open Database's entry 2101175, which PET-MAD relaxed first.", "Bi is indexed in R-3m, with a = 4.521 Å, c = 12.034 Å, as DFT relaxed it. It started from the Crystallography Open Database's entry 9009658, which PET-MAD relaxed first."], "structure_relaxed_by_PET_MAD": {"cell_angstrom": [[-7.495, 0.0, 0.0], [-1.545, -16.364, 0.0], [0.0, 0.0, 33.249]], "elements": ["O", "O", "O", "O", "O", "O", "O", "O", "O", "Li", "Li", "Li", "Li", "Li", "Li", "Nb", "Nb", "Nb", "Nb", "Nb", "Nb", "O", "O", "O", "O", "O", "O", "O", "O", "O", "O", "O", "O", "O", "O", "O", "O", "O", "O", "Li", "Li", "Li", "Li", "Li", "Li", "Nb", "Nb", "Nb", "Nb", "Nb", "Nb", "O", "O", "O", "O", "O", "O", "O", "O", "O", "O", "O", "O", "O", "O", "O", "O", "O", "O", "Li", "Li", "Li", "Li", "Li", "Li", "Nb", "Nb", "Nb", "Nb", "Nb", "Nb", "O", "O", "O", "O", "O", "O", "O", "O", "O", "O", "O", "O", "O", "O", "O", "O", "O", "O", "Li", "Li", "Li", "Li", "Li", "Li", "Nb", "Nb", "Nb", "Nb", "Nb", "Nb", "O", "O", "O", "O", "O", "O", "O", "O", "O", "Bi", "Bi", "Bi", "Bi", "Bi", "Bi", "Bi", "Bi", "Bi", "Bi", "Bi", "Bi", "Bi", "Bi", "Bi", "Bi", "Bi", "Bi", "Bi", "Bi", "Bi", "Bi", "Bi", "Bi", "Bi", "Bi", "Bi", "Bi", "Bi", "Bi", "Bi", "Bi", "Bi", "Bi", "Bi", "Bi", "Bi", "Bi", "Bi", "Bi", "Bi", "Bi"], "positions_angstrom": [[-5.663, -9.493, 5.5], [-5.148, -4.038, 5.5], [-6.178, -14.948, 5.5], [-2.151, -5.815, 5.59], [-1.636, -0.36, 5.59], [-2.666, -11.269, 5.59], [-7.847, -7.826, 5.725], [-7.332, -2.372, 5.725], [-8.362, -13.281, 5.725], [-8.387, -10.443, 6.167], [-7.872, -4.988, 6.167], [-8.902, -15.897, 6.167], [-4.532, -10.804, 6.216], [-4.017, -5.349, 6.216], [-5.048, -16.258, 6.216], [-2.118, -7.36, 6.498], [-1.603, -1.906, 6.498], [-2.633, -12.815, 6.498], [-6.047, -8.039, 6.416], [-5.532, -2.584, 6.416], [-6.562, -13.493, 6.416], [-4.104, -7.449, 6.51], [-3.589, -1.994, 6.51], [-4.62, -12.904, 6.51], [-6.34, -5.956, 7.259], [-5.825, -0.501, 7.259], [-6.856, -11.411, 7.259], [-1.911, -9.328, 7.388], [-1.396, -3.874, 7.388], [-2.426, -14.783, 7.388], [-1.617, -6.659, 8.132], [-1.102, -1.205, 8.132], [-2.132, -12.114, 8.132], [-6.449, -8.677, 8.112], [-5.934, -3.222, 8.112], [-6.964, -14.132, 8.112], [-4.396, -10.332, 8.302], [-3.88, -4.878, 8.302], [-4.911, -15.787, 8.302], [-4.627, -8.245, 9.195], [-4.112, -2.791, 9.195], [-5.142, -13.7, 9.195], [-8.176, -8.136, 9.07], [-7.661, -2.682, 9.07], [-8.691, -13.591, 9.07], [-6.409, -10.655, 8.887], [-5.894, -5.2, 8.887], [-6.924, -16.11, 8.887], [-2.608, -10.237, 8.903], [-2.092, -4.782, 8.903], [-3.123, -15.692, 8.903], [-8.118, -10.308, 9.646], [-7.602, -4.854, 9.646], [-8.633, -15.763, 9.646], [-2.762, -8.636, 9.888], [-2.247, -3.182, 9.888], [-3.277, -14.091, 9.888], [-5.348, -6.616, 9.973], [-4.833, -1.161, 9.973], [-5.863, -12.07, 9.973], [-5.632, -9.358, 10.607], [-5.123, -3.905, 10.605], [-6.151, -14.821, 10.607], [-2.552, -5.901, 10.635], [-2.04, -0.444, 10.631], [-3.064, -11.363, 10.637], [-7.824, -7.55, 10.963], [-7.313, -2.086, 10.961], [-8.349, -13.017, 10.971], [-8.358, -10.86, 11.447], [-7.824, -5.39, 11.458], [-8.863, -16.297, 11.467], [-4.897, -10.992, 11.329], [-4.385, -5.526, 11.349], [-3.875, -0.081, 11.355], [-2.328, -7.49, 11.6], [-1.817, -2.036, 11.594], [-2.852, -12.956, 11.604], [-6.104, -7.932, 11.689], [-5.592, -2.474, 11.688], [-6.627, -13.402, 11.696], [-4.112, -7.626, 12.247], [-3.602, -2.172, 12.238], [-4.638, -13.089, 12.248], [-6.122, -5.939, 12.466], [-5.609, -0.483, 12.486], [-6.642, -11.402, 12.446], [-1.828, -9.382, 12.402], [-1.304, -3.922, 12.41], [-2.358, -14.841, 12.44], [-1.691, -6.605, 13.166], [-1.201, -1.149, 13.163], [-2.229, -12.066, 13.173], [-6.574, -8.668, 13.345], [-6.059, -3.203, 13.34], [-7.101, -14.125, 13.35], [-4.319, -10.117, 13.975], [-3.789, -4.676, 13.955], [-4.839, -15.584, 14.013], [-4.187, -8.025, 14.282], [-3.672, -2.593, 14.27], [-4.73, -13.507, 14.287], [-8.12, -7.691, 14.316], [-7.609, -2.219, 14.311], [-8.654, -13.151, 14.312], [-6.265, -10.738, 14.128], [-5.734, -5.273, 14.155], [-6.789, -16.206, 14.191], [-2.361, -10.106, 14.003], [-1.828, -4.651, 14.012], [-2.88, -15.579, 14.042], [-8.088, -10.686, 14.78], [-7.56, -5.199, 14.8], [-8.63, -16.188, 14.818], [-2.315, -8.611, 15.024], [-1.816, -3.145, 15.022], [-2.827, -14.066, 15.056], [-5.245, -6.69, 15.11], [-4.725, -1.267, 15.116], [-5.751, -12.132, 15.109], [-14.03, -20.06, 17.677], [-10.582, -17.65, 17.663], [-14.535, -15.307, 17.73], [-13.334, -24.702, 17.852], [-17.44, -22.41, 17.836], [-12.694, -29.324, 17.768], [-16.726, -26.978, 17.92], [-14.866, -22.397, 19.395], [-11.472, -20.039, 19.284], [-15.5, -17.737, 19.232], [-14.177, -27.093, 19.499], [-10.819, -24.752, 19.512], [-12.004, -15.385, 19.352], [-17.632, -29.458, 19.38], [-16.055, -20.57, 22.125], [-12.622, -18.233, 22.125], [-9.189, -15.895, 22.125], [-15.426, -25.246, 22.125], [-11.993, -22.908, 22.125], [-14.797, -29.921, 22.125], [-11.364, -27.584, 22.125], [-13.557, -20.57, 23.738], [-10.124, -18.233, 23.738], [-14.186, -15.895, 23.738], [-12.928, -25.246, 23.738], [-16.99, -22.908, 23.738], [-12.298, -29.921, 23.738], [-16.36, -27.584, 23.738], [-14.491, -22.908, 26.136], [-11.058, -20.57, 26.136], [-15.12, -18.233, 26.136], [-13.862, -27.584, 26.136], [-10.429, -25.246, 26.136], [-11.688, -15.895, 26.136], [-17.295, -29.921, 26.136], [-16.055, -20.57, 27.749], [-12.622, -18.233, 27.749], [-9.189, -15.895, 27.749], [-15.426, -25.246, 27.749], [-11.993, -22.908, 27.749], [-14.797, -29.921, 27.749], [-11.364, -27.584, 27.749]]}, "structure_relaxed_by_DFT": {"cell_angstrom": [[-7.495, 0.0, 0.0], [-1.545, -16.364, 0.0], [0.0, 0.0, 33.249]], "elements": ["O", "O", "O", "O", "O", "O", "O", "O", "O", "Li", "Li", "Li", "Li", "Li", "Li", "Nb", "Nb", "Nb", "Nb", "Nb", "Nb", "O", "O", "O", "O", "O", "O", "O", "O", "O", "O", "O", "O", "O", "O", "O", "O", "O", "O", "Li", "Li", "Li", "Li", "Li", "Li", "Nb", "Nb", "Nb", "Nb", "Nb", "Nb", "O", "O", "O", "O", "O", "O", "O", "O", "O", "O", "O", "O", "O", "O", "O", "O", "O", "O", "Li", "Li", "Li", "Li", "Li", "Li", "Nb", "Nb", "Nb", "Nb", "Nb", "Nb", "O", "O", "O", "O", "O", "O", "O", "O", "O", "O", "O", "O", "O", "O", "O", "O", "O", "O", "Li", "Li", "Li", "Li", "Li", "Li", "Nb", "Nb", "Nb", "Nb", "Nb", "Nb", "O", "O", "O", "O", "O", "O", "O", "O", "O", "Bi", "Bi", "Bi", "Bi", "Bi", "Bi", "Bi", "Bi", "Bi", "Bi", "Bi", "Bi", "Bi", "Bi", "Bi", "Bi", "Bi", "Bi", "Bi", "Bi", "Bi", "Bi", "Bi", "Bi", "Bi", "Bi", "Bi", "Bi", "Bi", "Bi", "Bi", "Bi", "Bi", "Bi", "Bi", "Bi", "Bi", "Bi", "Bi", "Bi", "Bi", "Bi"], "positions_angstrom": [[-5.663, -9.493, 5.5], [-5.148, -4.038, 5.5], [-6.178, -14.948, 5.5], [-2.151, -5.815, 5.59], [-1.636, -0.36, 5.59], [-2.666, -11.269, 5.59], [-7.847, -7.826, 5.725], [-7.332, -2.372, 5.725], [-8.362, -13.281, 5.725], [-8.387, -10.443, 6.167], [-7.872, -4.988, 6.167], [-8.902, -15.897, 6.167], [-4.532, -10.804, 6.216], [-4.017, -5.349, 6.216], [-5.048, -16.258, 6.216], [-2.118, -7.36, 6.498], [-1.603, -1.906, 6.498], [-2.633, -12.815, 6.498], [-6.047, -8.039, 6.416], [-5.532, -2.584, 6.416], [-6.562, -13.493, 6.416], [-4.104, -7.449, 6.51], [-3.589, -1.994, 6.51], [-4.62, -12.904, 6.51], [-6.34, -5.956, 7.259], [-5.825, -0.501, 7.259], [-6.856, -11.411, 7.259], [-1.911, -9.328, 7.388], [-1.396, -3.874, 7.388], [-2.426, -14.783, 7.388], [-1.617, -6.659, 8.132], [-1.102, -1.205, 8.132], [-2.132, -12.114, 8.132], [-6.449, -8.677, 8.112], [-5.934, -3.222, 8.112], [-6.964, -14.132, 8.112], [-4.396, -10.332, 8.302], [-3.88, -4.878, 8.302], [-4.911, -15.787, 8.302], [-4.627, -8.245, 9.195], [-4.112, -2.791, 9.195], [-5.142, -13.7, 9.195], [-8.176, -8.136, 9.07], [-7.661, -2.682, 9.07], [-8.691, -13.591, 9.07], [-6.409, -10.655, 8.887], [-5.894, -5.2, 8.887], [-6.924, -16.11, 8.887], [-2.608, -10.237, 8.903], [-2.092, -4.782, 8.903], [-3.123, -15.692, 8.903], [-8.118, -10.308, 9.646], [-7.602, -4.854, 9.646], [-8.633, -15.763, 9.646], [-2.762, -8.636, 9.888], [-2.247, -3.182, 9.888], [-3.277, -14.091, 9.888], [-5.348, -6.616, 9.973], [-4.833, -1.161, 9.973], [-5.863, -12.07, 9.973], [-5.634, -9.358, 10.594], [-5.125, -3.904, 10.584], [-6.152, -14.825, 10.586], [-2.54, -5.908, 10.614], [-2.03, -0.449, 10.604], [-3.051, -11.375, 10.611], [-7.823, -7.557, 10.943], [-7.309, -2.084, 10.938], [-8.349, -13.024, 10.952], [-8.38, -10.87, 11.454], [-7.82, -5.395, 11.472], [-8.865, -16.295, 11.49], [-4.889, -10.98, 11.336], [-4.378, -5.506, 11.365], [-3.868, -0.071, 11.36], [-2.327, -7.497, 11.61], [-1.812, -2.045, 11.596], [-2.856, -12.977, 11.609], [-6.116, -7.928, 11.693], [-5.596, -2.464, 11.679], [-6.637, -13.407, 11.692], [-4.112, -7.628, 12.237], [-3.597, -2.177, 12.214], [-4.646, -13.095, 12.23], [-6.128, -5.947, 12.464], [-5.597, -0.485, 12.483], [-6.652, -11.411, 12.442], [-1.854, -9.39, 12.371], [-1.305, -3.923, 12.374], [-2.382, -14.846, 12.416], [-1.653, -6.601, 13.139], [-1.181, -1.138, 13.124], [-2.225, -12.062, 13.138], [-6.584, -8.688, 13.323], [-6.033, -3.206, 13.314], [-7.099, -14.147, 13.321], [-4.337, -10.15, 13.984], [-3.776, -4.729, 13.932], [-4.831, -15.589, 14.053], [-4.22, -8.06, 14.313], [-3.722, -2.65, 14.267], [-4.767, -13.548, 14.303], [-8.118, -7.654, 14.402], [-7.588, -2.125, 14.395], [-8.617, -13.062, 14.397], [-6.272, -10.755, 14.132], [-5.708, -5.279, 14.164], [-6.768, -16.223, 14.214], [-2.367, -10.103, 13.992], [-1.802, -4.633, 14.002], [-2.864, -15.576, 14.051], [-8.126, -10.714, 14.741], [-7.543, -5.127, 14.775], [-8.637, -16.235, 14.786], [-2.328, -8.587, 14.963], [-1.861, -3.101, 14.942], [-2.78, -14.04, 15.0], [-5.309, -6.735, 15.083], [-4.734, -1.307, 15.091], [-5.815, -12.183, 15.073], [-14.099, -20.04, 17.374], [-10.646, -17.546, 17.388], [-14.538, -15.202, 17.463], [-13.364, -24.746, 17.654], [-17.496, -22.408, 17.594], [-12.722, -29.218, 17.555], [-16.674, -26.9, 17.731], [-14.898, -22.377, 19.131], [-11.54, -19.968, 18.986], [-15.543, -17.655, 18.935], [-14.16, -27.094, 19.378], [-10.833, -24.731, 19.31], [-12.028, -15.305, 19.125], [-17.649, -29.379, 19.143], [-16.134, -20.473, 21.727], [-12.701, -18.135, 21.727], [-9.268, -15.797, 21.727], [-15.504, -25.148, 21.727], [-12.072, -22.81, 21.727], [-14.875, -29.823, 21.727], [-11.442, -27.486, 21.727], [-13.635, -20.473, 23.34], [-10.202, -18.135, 23.34], [-14.264, -15.797, 23.34], [-13.006, -25.148, 23.34], [-17.068, -22.81, 23.34], [-12.377, -29.823, 23.34], [-16.439, -27.486, 23.34], [-14.57, -22.81, 25.738], [-11.137, -20.473, 25.738], [-15.199, -18.135, 25.738], [-13.941, -27.486, 25.738], [-10.508, -25.148, 25.738], [-11.766, -15.797, 25.738], [-17.374, -29.823, 25.738], [-16.134, -20.473, 27.351], [-12.701, -18.135, 27.351], [-9.268, -15.797, 27.351], [-15.504, -25.148, 27.351], [-12.072, -22.81, 27.351], [-14.875, -29.823, 27.351], [-11.442, -27.486, 27.351]]}, "run_times": ["search of a film's placings with PET-MAD (162 atoms): 95 s on 16 vCPUs (Intel Xeon).", "r²SCAN+rVV10 relaxation of a slab, 5 runs (42 to 162 atoms): 37 to 1,318 s each on 16 vCPUs (AMD EPYC, Intel Xeon).", "r²SCAN+rVV10 levels of a slab (162 atoms): 216 s on 16 vCPUs (AMD EPYC)."]}